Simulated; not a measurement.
{"formula": "SrMnPF", "space_group": "P4/nmm", "property": "altermagnetism and spin splitting", "method": {"name": "r²SCAN", "program": "dft", "known_error": "Its classing of a given order agreed with a second analysis for all 137 antiferromagnets in our tests, so it is as sure as the calculated order and structure."}, "notes": ["In the calculated order, spins are opposed in all of the Mn–Mn pairs at 2.86 Å and in none at 4.04 Å. The real crystal's pattern can be another.", "The remaining notes are on the crystal's structure and ground state.", "r²SCAN can choose the wrong magnetic order, or give one to a crystal that really has none."], "caution": "The crystal's structure or ground state is in some doubt; see the notes after the results.", "values": {"is_altermagnet": false, "largest_spin_moment_within_a_sphere_μB": 3.74}, "structure": {"origin_choice": 2, "cell": {"a": 4.038, "c": 8.968}, "sites": [["Sr", "2c", 0.25, 0.25, 0.3419], ["Mn", "2a", 0.75, 0.25, 0], ["P", "2c", 0.25, 0.25, 0.8455], ["F", "2b", 0.75, 0.25, 0.5]], "relaxed_in": "r²SCAN", "starting_structure": "a calculated one from the Materials Project"}, "ground_state": {"method": "r²SCAN", "program": "dft", "energy_above_hull_meV_per_atom": 0, "magnetic_order": "antiferromagnetic"}, "notes_on_the_results": {"notes": ["It isn't an altermagnet, since an inversion takes one spin's atoms to the other's, which makes the two spins' bands the same at every k-point. None of the orders that were searched is one.", "The remaining notes are on the crystal's structure and ground state.", "Without a U, the gap in r²SCAN of a compound with moments on an open d shell can be several times too narrow."]}}